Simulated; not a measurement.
{"formula": "ZnSb2F8", "space_group": "C2/m", "property": "electronic permittivity and Born charges", "method": {"name": "HSE06 perturbation theory, with the ions held, on the structure from r²SCAN+rVV10", "program": "dft", "known_error": "In our tests of HSE06 on 19 crystals without moments, the electronic permittivity was typically 2% from the measured one, and at worst 35% too low."}, "notes": ["The indices and the reflectance, at normal incidence, hold well below the gap and above the vibrations, and the polarisability is by Clausius and Mossotti's relation. A single permittivity is a mean over directions, and the single index and the reflectance follow from the mean electronic permittivity. The principal indices are listed lowest first, and the birefringence is their spread.", "Tensors have x along a and y in the plane of a and b, and a Born tensor is that of the atom at its site's listed position, with a row for each direction of the field. An element's sites are numbered in the structure's order.", "The structure's stability wasn't tested in HSE06.", "The values leave out spin–orbit coupling.", "The remaining notes are on the crystal's structure and ground state.", "The gap of a halide in r²SCAN+rVV10 is typically 25 to 35% too narrow, by our tests."], "structure": {"cell": {"a": 9.212, "b": 6.92, "c": 5.092, "beta": 107.15}, "sites": [["Zn", "2a", 0, 0, 0], ["Sb", "4i", 0.337, 0, 0.688], ["F", "4i", 0.1293, 0, 0.7305], ["F", "4i", 0.3919, 0, 0.0964], ["F", "8j", 0.142, 0.1985, 0.229]], "relaxed_in": "r²SCAN+rVV10", "starting_structure": "a calculated one from the Alexandria database"}, "values": {"electronic_permittivity": 2.73, "refractive_index": 1.65, "principal_refractive_indices": [1.596, 1.67, 1.685], "birefringence": 0.089, "reflectance_below_the_gap": 0.06, "electronic_polarisability_Å3_per_formula_unit": 13.5, "electronic_permittivity_tensor": [[2.71, 0, 0.11], [0, 2.84, 0], [0.11, 0, 2.63]], "born_charges_e": [{"site": "Zn", "mean": 2.64, "tensor": [[2.77, 0, -0.21], [0, 2.78, 0], [0.25, 0, 2.37]]}, {"site": "Sb", "mean": 3.93, "tensor": [[3.54, 0, 0.58], [0, 4.54, 0], [0.42, 0, 3.69]]}, {"site": "F1", "mean": -1.22, "tensor": [[-2.34, 0, 0.54], [0, -0.59, 0], [0.27, 0, -0.75]]}, {"site": "F2", "mean": -1.26, "tensor": [[-1.17, 0, -0.53], [0, -0.52, 0], [-0.26, 0, -2.09]]}, {"site": "F3", "mean": -1.38, "tensor": [[-0.71, 0, -0.24], [-0.08, -2.41, -0.41], [-0.28, -0.17, -1.02]]}]}, "ground_state": {"method": "r²SCAN+rVV10", "program": "dft", "energy_above_hull_meV_per_atom": 24, "magnetic_order": "none"}, "notes_on_the_results": {"notes": ["Light that passes straight through the layers has indices of 1.644 and 1.685, which differ by 0.041."]}, "run_times": {"this_property": ["HSE06 single point (11 atoms, 18 k-points): 6 s on 16 vCPUs (AMD EPYC).", "HSE06 DFPT permittivity and Born charges with their ground state (11 atoms, 18 k-points, further k-points of its own for the field's response): 23 s on 16 vCPUs (AMD EPYC).", "Together these used 7.7 vCPU-minutes."]}}